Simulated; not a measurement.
{"subject": "a clean grain boundary", "material": "Au (fcc)", "boundary": "Σ29 (520)[001] symmetric tilt boundary", "method": "Plane-wave PAW DFT in our DFT code, at 0 K, without vibrations or spin–orbit coupling. The cell is a periodic bicrystal of 128 atoms, with two equivalent boundaries about 13 Å apart. r²SCAN relaxed its atoms (to 0.01 eV/Å, from a shaken start in place of the program's test for saddles) and its third vector, with the other two held at r²SCAN's bulk lattice. The boundary's energy is the bicrystal's excess over the perfect crystal, on the same k-points in the plane. The work of separation is the energy to part one boundary into two faces in the same repeat, so it has no plastic work and no larger reconstruction. The faces are as the cut leaves them, and may keep part of the boundary. r²SCAN relaxed the faces on a coarser mesh, and their energy is on the bicrystal's. The values in PBEsol and RPBE are single points on r²SCAN's structures, scaled evenly to each method's own bulk volume. The bicrystal's mesh has 36 k-points, a Gaussian smearing of 0.15 eV is extrapolated to none, and the smooth cutoff's middle is 450 eV in r²SCAN, 450 eV in PBEsol and 450 eV in RPBE. The search for lower electronic states was on for these energies.", "search": "Potentials only proposed the structures. 5,570 trials, many with annealing, varied the grains' slide and the boundary's number of atoms, in repeats of up to 2 coincidence cells. Most ran on the learned potential NEP89, and the learned potential PET-MAD ranked the best. The first two searches, which were independent, did not end on the same energy. r²SCAN relaxed 8 candidates, and this is the lowest that ended soundly, or the simplest within 0.003 J/m² plus 0.7% of it. The cut is the weakest that the potential found among 114 flat and wavy ones, with the two weakest compared in r²SCAN.", "lab_check": "This sort missed its lab check, of clean boundaries in metals. The median of three of our higher-energy boundaries stood for a polycrystal. The energies were measured hot, and ours are at 0 K. Works of separation are unchecked.", "our_tests": "These are of samples from all our crystals. Of 62 boundaries searched again, about three times as long and from other seeds, 4 fell by 3 to 5% in energy and no other by over 1%. In 30, grains 1.7 times as thick changed the energy by 1.3% on average (at most 6.5%), and the excess volume by 0.03 Å (10% of its mean). Relaxing 13 again, with no symmetry and the program's own tolerances and test for saddles, left 12 within 0.5%, while one grain of the other transformed. On six, VASP's r²SCAN was within 3% of our DFT code's in the work of separation, and in the energy within 4%, or 0.003 J/m² for a twin of 0.02.", "doubts": ["Some of these results are doubtful; see the notes after them."], "geometry": {"relation": "The upper grain is the lower one turned by 180° about the boundary's normal.", "disorientation_deg": 43.6, "lower_grain's_directions": {"x": "[001]", "y": "[2-50]"}, "r²SCAN_lattice_constants_A": [4.124, 4.124, 4.124], "in_series": ["symmetric tilt about [001], at 43.6° (the tilt angle, which is 0° on (100))"]}, "boundary_energy_J_m2": {"r²SCAN": 0.416, "PBEsol": 0.571, "RPBE": 0.346}, "work_of_separation_J_m2": {"r²SCAN": 1.69, "PBEsol": 1.94, "RPBE": 0.94}, "agreement": "The methods agree on the sign of the boundary's energy, and span 54% of r²SCAN's value. The methods agree on the sign of the work of separation, and span 59% of r²SCAN's value.", "r²SCAN_plain_faces": {"about": "r²SCAN relaxed the perfect crystal's slab, 14 Å thick or more and in its smallest repeat, at the flat cut on this plane that the potential found weakest. Where the grains' planes differ, it's the mean of their two slabs. The work to those faces is the work of that cleaving less the boundary's energy.", "work_of_cleaving_the_perfect_crystal_J_m2": 2.2, "work_of_separation_to_those_faces_J_m2": 1.78}, "r²SCAN_form": {"about": "A bond joins atoms within 3.52 Å. An atom is disturbed if its nearest shells, of twelve or more atoms, lie, as a root mean square, over a tenth of the shortest bond from their places in either grain. A hole's radius is the distance from its middle to the nearest nucleus. Counts are for one boundary.", "excess_volume_A3_per_A2": 0.36, "repeat_in_coincidence_cells": 2, "repeat's_area_A2": 91.6, "the_boundary's_plane_is": "no mirror or glide plane", "disturbed_atoms_per_nm2": 36.0, "net_bonds_missing_per_nm2": 18.6, "bonds_cut_in_separation_per_nm2": 43.7, "shortest_distances_A": {"bicrystal": {"Au–Au": 2.7}, "bulk": {"Au–Au": 2.92}}, "roomiest_hole's_radius_A": {"bicrystal": 2.28, "bulk": 2.06}}, "r²SCAN_sites": {"about": "The 12 most disturbed of the boundary's unlike sites, and then the bulk's.", "columns": ["element", "height_over_the_boundary_A", "in_each_repeat", "bonds", "shortest_bond_A", "mean_bond_A", "voronoi_volume_A3", "bader_charge_e"], "rows": [["Au", 0.11, 1, 10, 2.7, 2.88, 18.0, -0.02], ["Au", -1.06, 1, 11, 2.81, 3.02, 20.1, 0.02], ["Au", 0.67, 1, 12, 2.77, 3.02, 18.9, -0.01], ["Au", -0.81, 1, 11, 2.74, 2.93, 18.3, -0.02], ["Au", 0.6, 1, 10, 2.79, 2.91, 18.8, 0.0], ["Au", 0.2, 1, 11, 2.71, 2.9, 17.7, -0.01], ["Au", -0.83, 1, 11, 2.75, 2.92, 18.3, -0.02], ["Au", -0.76, 1, 10, 2.77, 2.84, 17.4, -0.03], ["Au", 0.34, 1, 10, 2.77, 2.85, 18.0, -0.03], ["Au", -1.17, 1, 11, 2.75, 2.94, 18.5, -0.01], ["Au", 0.23, 1, 10, 2.8, 2.93, 19.5, 0.0], ["Au", 1.05, 1, 11, 2.75, 2.95, 19.1, 0.0], ["Au", "bulk", null, 12, 2.92, 2.92, 17.5, 0.0]]}, "r²SCAN_other_forms": [{"repeat_in_coincidence_cells": 2, "boundary_energy_J_m2": 0.418, "excess_volume_A3_per_A2": 0.4}, {"repeat_in_coincidence_cells": 2, "boundary_energy_J_m2": 0.435, "excess_volume_A3_per_A2": 0.39}], "r²SCAN_structure": {"about": "The relaxed bicrystal, in Cartesian Å. One boundary lies at z = 12.61, and the other at about 0.", "cell": [[8.249, 0.0, 0.0], [2.062, 11.106, 0.0], [0.0, 0.0, 25.227]], "atoms": ["Au 3.44 9.80 0.11", "Au 8.71 9.90 0.20", "Au 8.31 5.30 0.23", "Au 4.15 3.34 0.34", "Au 1.88 7.41 0.60", "Au 6.44 7.34 0.67", "Au 2.13 1.25 1.05", "Au 6.17 1.37 1.15", "Au 4.13 5.95 1.36", "Au 6.22 10.47 1.89", "Au 6.34 4.18 1.97", "Au 1.98 4.14 1.97", "Au 2.06 10.72 2.24", "Au 4.15 8.59 2.55", "Au 8.26 8.54 2.59", "Au 8.29 2.30 2.87", "Au 4.11 2.17 2.94", "Au 2.08 6.72 3.31", "Au 6.20 6.70 3.35", "Au 2.16 0.21 3.82", "Au 6.11 0.25 3.86", "Au 8.28 4.89 3.97", "Au 4.13 4.82 4.00", "Au 6.20 9.36 4.56", "Au 2.08 9.34 4.62", "Au 6.21 2.98 4.76", "Au 2.07 2.95 4.80", "Au 8.25 7.48 5.27", "Au 4.16 7.48 5.29", "Au 8.27 0.99 5.59", "Au 4.13 1.03 5.69", "Au 2.07 5.61 5.96", "Au 6.21 5.60 6.01", "Au 8.26 10.17 6.49", "Au 4.15 10.16 6.49", "Au 4.16 3.72 6.70", "Au 8.24 3.69 6.70", "Au 2.09 8.26 7.22", "Au 6.20 8.27 7.28", "Au 6.24 1.80 7.49", "Au 2.04 1.78 7.50", "Au 8.22 6.37 7.95", "Au 4.18 6.37 7.96", "Au 2.09 10.91 8.35", "Au 6.20 10.95 8.35", "Au 2.05 4.44 8.55", "Au 6.21 4.53 8.73", "Au 8.29 9.02 9.19", "Au 4.13 9.03 9.25", "Au 4.19 2.61 9.33", "Au 8.20 2.57 9.48", "Au 2.05 7.04 9.74", "Au 6.19 7.15 10.10", "Au 6.28 0.60 10.12", "Au 2.04 0.61 10.14", "Au 4.10 5.32 10.68", "Au 8.26 5.28 10.70", "Au 6.27 9.84 11.10", "Au 2.08 3.37 11.14", "Au 6.14 3.63 11.44", "Au 2.09 10.20 11.55", "Au 8.67 7.90 11.78", "Au 3.64 7.87 11.81", "Au 4.22 1.40 11.85", "Au 6.87 1.31 12.72", "Au 1.60 1.20 12.81", "Au 2.00 5.81 12.85", "Au 6.16 7.77 12.96", "Au 8.43 3.70 13.21", "Au 3.87 3.77 13.28", "Au 8.18 9.86 13.66", "Au 4.14 9.74 13.76", "Au 6.18 5.16 13.97", "Au 4.09 0.64 14.51", "Au 3.97 6.92 14.58", "Au 8.33 6.96 14.58", "Au 8.25 0.39 14.85", "Au 6.16 2.52 15.16", "Au 2.05 2.56 15.21", "Au 2.02 8.80 15.48", "Au 6.20 8.93 15.55", "Au 8.23 4.38 15.92", "Au 4.11 4.41 15.97", "Au 8.15 10.89 16.43", "Au 4.20 10.86 16.47", "Au 2.03 6.21 16.58", "Au 6.18 6.29 16.62", "Au 4.11 1.75 17.17", "Au 8.23 1.76 17.23", "Au 4.10 8.13 17.37", "Au 8.25 8.15 17.41", "Au 2.06 3.62 17.89", "Au 6.15 3.62 17.90", "Au 2.05 10.11 18.20", "Au 6.18 10.08 18.30", "Au 8.24 5.50 18.57", "Au 4.10 5.51 18.62", "Au 2.05 0.93 19.10", "Au 6.16 0.94 19.10", "Au 6.15 7.38 19.31", "Au 2.07 7.41 19.32", "Au 8.22 2.85 19.83", "Au 4.11 2.84 19.89", "Au 4.07 9.30 20.10", "Au 8.28 9.33 20.11", "Au 2.10 4.74 20.56", "Au 6.13 4.73 20.58", "Au 8.22 0.19 20.96", "Au 4.11 0.15 20.96", "Au 8.26 6.67 21.16", "Au 4.10 6.58 21.34", "Au 2.03 2.09 21.80", "Au 6.18 2.08 21.87", "Au 6.12 8.49 21.94", "Au 2.11 8.53 22.10", "Au 8.26 4.06 22.35", "Au 4.12 3.95 22.72", "Au 4.04 10.51 22.73", "Au 8.27 10.50 22.75", "Au 6.21 5.79 23.30", "Au 2.05 5.82 23.31", "Au 4.05 1.27 23.71", "Au 8.23 7.74 23.75", "Au 4.17 7.47 24.06", "Au 8.22 0.90 24.17", "Au 1.64 3.20 24.40", "Au 6.67 3.23 24.42", "Au 6.09 9.71 24.46"]}, "notes_on_the_results": {"doubts": ["The grains are distorted even in their middles (an atom's neighbours lie up to 0.13 Å from their places), so the two boundaries interact. ", "Its other forms may differ from it only in their grains' thickness."]}, "run_times": ["search for the boundary's low forms, on the learned potential NEP89 (in LAMMPS) and the learned potential PET-MAD, 4 runs: 288 to 995 s each on 16 vCPUs (AMD EPYC, Intel Xeon).", "r²SCAN relaxation of the bulk, in our DFT code (1 atoms): 11 s on 16 vCPUs (AMD EPYC).", "r²SCAN relaxation of one form of the boundary, with single points of it and of the perfect crystal, in our DFT code, 4 runs (132 to 134 atoms): 509 to 825 s each on 32 vCPUs (AMD EPYC 9755, Intel Xeon).", "r²SCAN relaxation of one form of the boundary, with single points of it and of the perfect crystal, in our DFT code, 4 runs (66 to 128 atoms): 367 to 943 s each on 16 vCPUs (Intel Xeon 6975P-C).", "r²SCAN single points of the bicrystal and the perfect crystal, in our DFT code, 3 runs (128 to 134 atoms): 72 to 87 s each on one H100.", "search for the weakest cut, on the learned potential PET-MAD (128 atoms): 219 s on 16 vCPUs (Intel Xeon).", "r²SCAN relaxation and single point of the cleaved cell, in our DFT code, 3 runs (37 to 128 atoms): 30 to 57 s each on one H100.", "PBEsol relaxation of the bulk, in our DFT code (1 atoms): 11 s on 16 vCPUs (AMD EPYC).", "PBEsol single points of the bicrystal and the perfect crystal, in our DFT code (128 atoms): 56 s on one H100.", "PBEsol single point of the cleaved cell, in our DFT code (128 atoms): 30 s on one H100.", "RPBE relaxation of the bulk, in our DFT code (1 atoms): 11 s on 16 vCPUs (AMD EPYC).", "RPBE single points of the bicrystal and the perfect crystal, in our DFT code (128 atoms): 46 s on one H100.", "RPBE single point of the cleaved cell, in our DFT code (128 atoms): 30 s on one H100.", "search for the perfect crystal's weakest flat cut, on the learned potential PET-MAD (37 atoms): 30 s on 8 vCPUs (AMD EPYC)."]}